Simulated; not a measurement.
{"formula": "Na2NpPuCl8", "space_group": "P2/m", "property": "relaxed structure and formation energy", "method": {"name": "r²SCAN+U (U = 1 eV on Np and 1 eV on Pu)", "program": "dft", "known_error": "On 18 oxides and halides of Np and Pu in our tests, each left out of the fit of its elements' energies, it missed measured formation enthalpies by 0.04 eV per atom on average, but, partly against estimated enthalpies, it put some halides 0.05 to 0.27 too low."}, "notes": ["A learned potential took the relaxation's first steps, and DFT finished it. No distortion of lower symmetry was looked for, except any that an order of spins or orbitals brings, so the crystal may be unstable against one.", "The values with spin–orbit coupling rest on a further run, with no atom moved and the spins started along c. All the others leave it out.", "The hull is built from a list of measured and predicted phases of these elements, in the same method. Most of those were relaxed by a learned potential and then loosely by DFT, which in a few left the potential's cell as it was.", "The energies of the metals with a U, and of O₂, F₂ and Cl₂, each have a shift that is fitted to measured formation enthalpies.", "In our tests on halides, partly against estimated enthalpies, the method favoured trivalent Np too much, by up to 0.25 eV per atom, which bears on the energy above the hull.", "The density takes Pu's mass number as 244.", "A label such as Cl1 counts that element's sites, in the structure's order.", "The formation energy is relative to bcc Na, Np's fitted energy, Pu's fitted energy and Cl₂'s fitted energy.", "Our list of phases has no other structure of this formula, so none was compared.", "The moments on neptunium and plutonium are the spins alone, without the orbital moment, which opposes the spin and is usually as large or larger. The real moments on neptunium and plutonium, and their order, may be quite different, or they may vanish. With five 5f electrons plutonium's real moment is about 1 μB at most, and with six it is zero, so a larger spin here doesn't mean a larger real moment.", "Neptunium and plutonium have no stable isotopes, so this crystal is radioactive.", "The formation energy isn't corrected for spin–orbit coupling.", "In our tests on NpO₂ and PuO₂, the gap in r²SCAN+U was 0.9 to 1.4 eV too narrow (against the measured gaps in McCleskey et al., J. Appl. Phys. 113, 013515, 2013).", "r²SCAN+U can choose the wrong magnetic order, or give one to a crystal that really has none."], "caution": "Some of these results are doubtful; see the notes after them.", "values": {"formation_energy_eV_per_atom": -2.286, "energy_above_hull_meV_per_atom": 50, "band_gap_eV": 1.47, "gap_is_direct": false, "least_direct_gap_eV": 2.03, "density_g_per_cm3": 3.82, "volume_Å3_per_atom": 29.37, "magnetic_order": "ferrimagnetic", "kind_of_order_is_decided_in_this_method": false, "net_moment_μB_per_formula_unit": 1.0, "band_gap_with_spin_orbit_eV": 1.44, "dimensions_of_bonding": 3, "is_polar": false, "nearest_neighbours_Å": {"Pu–Cl": 2.68, "Np–Cl": 2.71, "Na–Cl": 2.79}, "neighbours": {"Na": "6 Cl (2 at 2.79, 2 at 2.80 and 2 at 2.87 Å) [NaCl₆ octahedron, angles 80 to 100°]", "Np": "6 Cl (2 at 2.71 and 4 at 2.79 Å) [NpCl₆ octahedron, angles 79 to 101°]", "Pu": "6 Cl (2 at 2.68 and 4 at 2.78 Å) [PuCl₆ octahedron, angles 80 to 100°]", "Cl1": "1 Np at 2.71 Å and 2 Na at 2.79 Å", "Cl2": "1 Pu at 2.68 Å and 2 Na at 2.80 Å", "Cl3": "1 Pu at 2.78 Å, 1 Np at 2.79 Å and 1 Na at 2.87 Å"}, "lowest_mixture_of_other_formulas": [{"formula": "NaCl", "space_group": "Fm-3m", "share_of_atoms": 0.333, "formation_energy_eV_per_atom": -2.086, "structure_is_from": "the Materials Project"}, {"formula": "NpCl3", "space_group": "P6_3/m", "share_of_atoms": 0.333, "formation_energy_eV_per_atom": -2.461, "structure_is_from": "the Materials Project"}, {"formula": "PuCl3", "space_group": "P6_3/m", "share_of_atoms": 0.333, "formation_energy_eV_per_atom": -2.461, "structure_is_from": "the Materials Project"}], "energy_above_that_mixture_meV_per_atom": 50}, "structure": {"cell": {"a": 6.33, "b": 8.554, "c": 6.513, "beta": 92.01}, "sites": [["Na", "2i", 0, 0.2505, 0], ["Np", "1g", 0.5, 0, 0.5], ["Pu", "1h", 0.5, 0.5, 0.5], ["Cl", "2m", 0.2281, 0, 0.169], ["Cl", "2n", 0.229, 0.5, 0.1747], ["Cl", "4o", 0.2784, 0.251, 0.6616]], "relaxed_in": "r²SCAN+U (U = 1 eV on Np and 1 eV on Pu)", "before_relaxation": {"source": "a calculated one from the Alexandria database", "space_group": "P2/m", "cell": {"a": 6.524, "b": 8.452, "c": 6.635, "beta": 93.39}, "sites": [["Na", "2i", 0, 0.252, 0], ["Np", "1g", 0.5, 0, 0.5], ["Pu", "1h", 0.5, 0.5, 0.5], ["Cl", "2m", 0.2202, 0, 0.1894], ["Cl", "2n", 0.2168, 0.5, 0.1883], ["Cl", "4o", 0.2975, 0.2458, 0.6703]]}}, "notes_on_the_results": {"notes": ["Through its 6 Cl, Na shares edges with 2 Na, and corners with 4 Np and 4 Pu. Through its 6 Cl, Np shares edges with 2 Pu, and corners with 8 Na. Through its 6 Cl, Pu shares edges with 2 Np, and corners with 8 Na.", "The magnetic order is undecided, since the lowest states are too close to rank with confidence.", "The gap depends on the order: in r²SCAN+U and on the same k-points, another state, with opposed spins and no net moment, has a gap that is 0.07 eV wider.", "Occupations of the f shells' natural orbitals, out of 1 for each spin, with U = 1 eV on Np and 1 eV on Pu: Np, majority 1.00 × 3, 0.99, 0.04, 0.03, 0.02 and minority 0.04 × 2, 0.03, 0.01 × 3, 0.00; Pu, majority 1.00, 0.99 × 4, 0.08, 0.06 and minority 0.05, 0.04, 0.03, 0.02, 0.01 × 2, 0.00. These 5f orbitals are found without spin–orbit coupling, which would mix them, so the real states are combinations of them.", "The electrons with a U may settle in several states, and this is the lowest that a search found in this cell.", "The band gap runs from the top of the valence bands at the zone-boundary point k = (0, 0.5, 0) in the minority spin to the bottom of the conduction bands at the zone-boundary point k = (0.5, 0, 0) in the other. The least direct gap within one spin lies at a point near k = (0.21, 0, −0.11). Here k is in the reciprocal axes of the conventional cell."]}, "run_times": {"relaxation_and_ground_state": ["The learned potential PET-OMat, first guess at the structure, which DFT may not use (12 atoms): 8 s on 4 vCPUs (Intel Xeon).", "r²SCAN+U single point, 9 runs (12 atoms, spin-polarised): from 21 s (16 k-points, light settings) to 4.8 min (36 k-points) on 4 vCPUs (Intel Xeon), summing to 12 min.", "r²SCAN+U single point, 14 runs (spin-polarised): from 22 s (24 atoms, 16 k-points, light settings) to 2.5 min (24 atoms, 18 k-points, light settings) on 16 vCPUs, summing to 12 min.", "r²SCAN+U search for the lowest filling of the orbitals, 2 runs (12 atoms, 8 k-points, spin-polarised, light settings): 39 to 48 s each on 4 vCPUs (Intel Xeon).", "r²SCAN+U relaxation (12 atoms, 36 k-points, spin-polarised, 11 steps): 3.0 min on 16 vCPUs (Intel Xeon).", "r²SCAN+U single point with band energies, 3 runs (12 atoms, spin-polarised): from 25 s (24 k-points, bands at 18 k-points) to 62 s (120 k-points, bands at 41 k-points) on 16 vCPUs (Intel Xeon), summing to 2.2 min.", "r²SCAN+U+SOC single point with band energies (12 atoms, 24 k-points, bands at 18 k-points): 3.0 min on 16 vCPUs (Intel Xeon).", "Together these used 6.2 vCPU-hours."]}}